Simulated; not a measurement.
{"formula": "FeAl(BO3)2", "space_group": "R-3", "property": "relaxed structure and formation energy", "method": {"name": "r²SCAN+U (U = 2.5 eV on Fe)", "program": "dft", "known_error": "On oxides and halides with a U in our tests, it missed measured formation enthalpies by 0.03 eV per atom and volumes by 1% on average. Its competing phases and elements may have used any of our builds. Put on one zero, their energies agreed within 0.13 meV per atom in nine of ten, but about one magnetic run in fifty ended in another state."}, "notes": ["A learned potential took the relaxation's first steps, and DFT finished it. No distortion of lower symmetry was looked for, except any that an order of spins or orbitals brings, so the crystal may be unstable against one.", "The hull is built from a list of measured and predicted phases of these elements, in the same method. Most of those were relaxed by a learned potential and then loosely by DFT, which in a few left the potential's cell as it was.", "The energies of the metals with a U, and of O₂, F₂ and Cl₂, each have a shift that is fitted to measured formation enthalpies.", "Our list of phases has no other structure of this formula, so none was compared.", "Its gap is called direct or indirect in the zone of the magnetic cell, which is twice as large as the crystal's primitive cell and folds its bands.", "In our tests on oxides, the gap in r²SCAN with a U missed measured ones by 0.5 eV on average, and was about as often too wide as too narrow.", "r²SCAN+U can choose the wrong magnetic order, or give one to a crystal that really has none."], "structure": {"cell": {"a": 4.551, "c": 14.162}, "sites": [["Fe", "3a", 0, 0, 0], ["Al", "3b", 0, 0, 0.5], ["B", "6c", 0, 0, 0.2462], ["O", "18f", 0.0141, 0.3093, 0.2468]], "relaxed_in": "r²SCAN+U (U = 2.5 eV on Fe)", "before_relaxation": {"source": "a calculated one from the Alexandria database", "space_group": "R-3", "cell": {"a": 4.591, "c": 14.312}, "sites": [["Fe", "3a", 0, 0, 0], ["Al", "3b", 0, 0, 0.5], ["B", "6c", 0, 0, 0.2462], ["O", "18f", 0.0139, 0.3087, 0.2468]]}}, "values": {"formation_energy_eV_per_atom": -2.615, "energy_above_hull_meV_per_atom": 5, "band_gap_eV": 2.71, "gap_is_direct": false, "least_direct_gap_eV": 2.72, "density_g_per_cm3": 3.93, "volume_Å3_per_atom": 8.47, "magnetic_order": "antiferromagnetic", "kind_of_order_is_decided_in_this_method": true, "net_moment_μB_per_formula_unit": 0.0, "dimensions_of_bonding": 3, "is_polar": false, "nearest_neighbours_Å": {"B–O": 1.38, "Al–O": 1.92, "Fe–O": 2.05}, "neighbours": {"Fe": "6 O at 2.05 Å [FeO₆ octahedron]", "Al": "6 O at 1.92 Å [AlO₆ octahedron]", "B": "3 O at 1.38 Å", "O": "1 B at 1.38 Å, 1 Al at 1.92 Å and 1 Fe at 2.05 Å"}, "shortest_distances_of_other_pairs_Å": {"Fe–Al": 3.53}, "lowest_mixture_of_other_formulas": [{"formula": "FeBO3", "space_group": "R-3c", "share_of_atoms": 0.5, "formation_energy_eV_per_atom": -2.195, "structure_is_from": "the Materials Project"}, {"formula": "Al4B6O15", "space_group": "R3", "share_of_atoms": 0.312, "formation_energy_eV_per_atom": -2.969, "structure_is_from": "the Materials Project"}, {"formula": "Al8O5(BO4)(BO3)3", "space_group": "C2/m", "share_of_atoms": 0.188, "formation_energy_eV_per_atom": -3.176}], "energy_above_that_mixture_meV_per_atom": 5}, "notes_on_the_results": {"notes": ["Through its 6 O, Fe shares corners with 6 Al and 6 B. Through its 6 O, Al shares corners with 6 Fe and 6 B. Through its 3 O, B shares corners with 3 Fe and 3 Al.", "The formation energy is relative to Fe's fitted energy, fcc Al, α-rhombohedral B and O₂'s fitted energy.", "Occupations of the d shells' natural orbitals, out of 1 for each spin, with U = 2.5 eV on Fe: Fe, majority 1.00 × 3, 0.99 × 2 and minority 0.25, 0.24, 0.09, 0.06 × 2."]}, "run_times": {"relaxation_and_ground_state": ["The learned potential PET-OMat, first guess at the structure, which DFT may not use (10 atoms): 9 s on 4 vCPUs (AMD EPYC).", "r²SCAN+U single point, 7 runs: from 5 s (10 atoms, 100 k-points, light settings) to 14 s (10 atoms, 448 k-points, spin-polarised) on 4 vCPUs (AMD EPYC), summing to 56 s.", "r²SCAN+U single point, 3 runs (20 atoms, spin-polarised): from 6 s to 17 s (both of those: 64 k-points, light settings) on 16 vCPUs, summing to 38 s.", "r²SCAN+U relaxation (10 atoms, 100 k-points, spin-polarised, 6 steps): 13 s on 4 vCPUs (AMD EPYC).", "r²SCAN+U single point with band energies, 3 runs (20 atoms, 224 k-points, spin-polarised): from 13 s (bands at 15 k-points) to 28 s (bands at 195 k-points) on 16 vCPUs (AMD EPYC), summing to 56 s.", "Together these used 30 vCPU-minutes."]}}